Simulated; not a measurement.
{"formula": "AlSnSbO6", "space_group": "P-31c", "property": "doping limits", "method": {"name": "r²SCAN supercells of the charged native defects, at one k-point, corrected for their size, and set against HSE06's band edges", "program": "VASP 6.6.1, with our DFT code for the band edges and the permittivity, and pydefect 0.10.1 for the correction", "known_error": "Where two crystals' limits differed by 0.75 eV or more, the one with the lower value had reached the higher measured carrier density in 26 of 26 p-type pairs, mostly against three oxides, and 36 of 47 n-type ones, and in wide gaps the limits can be too hopeful by 0.7 eV or more."}, "notes": ["The limits are from vacancies of Al, Sn, Sb and O; interstitial Al, Sn, Sb and O; the antisites O on Al, O on Sb, O on Sn, Al on O, Sb on O, Sb on Al, Sb on Sn, Sn on O, Sn on Al, Al on Sb, Al on Sn and Sn on Sb. Net charges are in brackets, with any spin. With its electrons paired, each is taken at its usual charges, or, if it has none, at growing charges of both signs, up to one that is too great for it, and beyond 4 only as far as its ions' full charges lead. Unpaired electrons are tried where one of those states has a level for them. A listed state needn't be the defect's stable one anywhere in the gap, and at a high charge may include carriers that the host traps beside it. The supercell has 72 atoms, and its images lie 10.0 Å apart. There, at one mean-value k-point, away from Γ, VASP relaxed 139 defect structures with PBEsol, and then, with r²SCAN, each defect's best at each charge that it held. A relaxation stops, often at its first step in the second functional, once it is predicted to gain under 4 meV more in the first or 8 meV in the second, and that gain is counted. One that runs out of steps may have up to 50 meV left. The size correction (after Kumagai and Oba) uses a static permittivity of 10.7 to 12.3 by axis.", "A limit is the Fermi level at which the first of these native defects costs nothing, and says nothing of whether a dopant dissolves or is shallow.", "The remaining notes are on the crystal's structure and ground state.", "The gap in r²SCAN is typically 20 to 30% too narrow, by our tests."], "caution": "Some of these results are doubtful; see the notes after them.", "structure": {"cell": {"a": 4.997, "c": 8.867}, "sites": [["Al", "2c", "1/3", "2/3", 0.25], ["Sn", "2b", 0, 0, 0], ["Sb", "2d", "2/3", "1/3", 0.25], ["O", "12i", 0.0113, 0.3521, 0.1323]], "relaxed_in": "r²SCAN", "starting_structure": "a calculated one from the Alexandria database"}, "values": {"host_band_gap_eV": 3.56, "p_type_limit_above_valence_band_eV": 2.04, "n_type_limit_below_conduction_band_eV": -0.37, "growth_for_these_limits": "the best for each doping"}, "ground_state": {"method": "r²SCAN", "program": "our DFT code", "energy_above_hull_meV_per_atom": 42, "magnetic_order": "none"}, "notes_on_the_results": {"notes": ["Aligned by the mean electrostatic potential, HSE06's valence-band top lies 0.89 eV below r²SCAN's, and its conduction-band bottom 0.17 eV above r²SCAN's, whose gap is 2.49 eV with the supercell's settings. These values leave out spin–orbit coupling, which hardly changes the ground state's gap. The chemical potentials are bounded by the crystal's competing phases, calculated in our DFT code with r²SCAN at 0 K, and by O₂ at 1000 K and 1 bar, with free energies from CODATA and the NIST-JANAF tables. Any lower form of its own formula is ignored. These energies put the crystal 42 meV per atom above its competing phases of other formulas, so it is taken as level with them, which narrows the chemical potentials' range or fixes them.", "p-type limit: 2.04 eV, counted from the valence-band top into the gap. With the Fermi level there, Sb on Sn (+) costs nothing. This is with chemical potentials, counted from the elements at 0 K, of −6.62 eV for Al, −3.41 eV for Sn, −2.86 eV for Sb and −1.10 eV for O, in equilibrium with O₂ gas at 1000 K and 1 bar, solid SnO₂ from the Materials Project, solid AlSbO₄ from OQMD and solid Al₂O₃ from the Materials Project. The limit depends on how stable solid AlSbO₄ really is, for which only a predicted structure was used.", "In that growth, with the Fermi level at the valence-band top, the formation energies, in the order in which the donors would pin it, are −2.04 eV for Sb on Sn (+), −3.19 eV for Sb on Al (2+), −4.10 eV for interstitial Al (3+), −1.18 eV for Sn on Al (+), −4.44 eV for Sb on O (5+), −3.27 eV for interstitial Sb (4+, spin 1/2), −3.19 eV for Sn on O (4+), −1.44 eV for the O vacancy (2+), −3.41 eV for Sn on O (5+, spin 1/2), −2.58 eV for interstitial Sn (4+), −3.21 eV for interstitial Sb (5+), −3.57 eV for Sn on O (6+), −2.96 eV for Al on O (5+), −2.32 eV for Sb on O (4+, spin 1/2), −3.39 eV for Sb on O (7+), −1.71 eV for Al on O (4+, spin 1/2), −0.74 eV for Sn on O (3+, spin 1/2), −0.39 eV for Al on O (3+), −0.24 eV for interstitial Sb (3+), 1.07 eV for interstitial Sn (3+, spin 1/2), 0.50 eV for Sb on Al (+, spin 1/2), 2.37 eV for Sb on O (3+), 0.80 eV for the O vacancy (+, spin 1/2), 2.61 eV for Al on O (2+, spin 1/2), 3.40 eV for interstitial Sn (2+), 4.17 eV for Sn on O (2+), 7.37 eV for O on Sn (3+, spin 5/2), 5.07 eV for Sb on O (2+, spin 1/2), 6.64 eV for O on Al (2+, spin 3/2), 8.09 eV for O on Sb (2+, spin 3/2), 8.15 eV for O on Sn (2+, spin 2), 5.95 eV for Al on O (+), 6.94 eV for interstitial Sb (+), 7.36 eV for O on Al (+, spin 1), 7.94 eV for Sb on O (+) and 8.96 eV for O on Sb (+, spin 2). Where a defect costs more at a greater charge, by these energies it never takes that charge with the Fermi level in the gap. For O on Sn (+) there is only a rough estimate from PBEsol, by which it would pin the Fermi level later. Sb on Sn (+) has 6 O at 2.03 Å, where Sn had 6 O at 2.09 Å.", "n-type limit: −0.37 eV, counted from the conduction-band bottom into the gap, and so inside the band. Only with the Fermi level there would Al on Sb (2−) cost nothing. In a gap this wide, the error in that edge leaves it open whether n-type doping is hindered. This is with chemical potentials, counted from the elements at 0 K, of −5.46 eV for Al, −1.68 eV for Sn, −0.57 eV for Sb and −1.96 eV for O, in equilibrium with solid SnO₂ from the Materials Project, solid AlSbO₄ from OQMD, solid SbO₂ from the Materials Project and solid Sb₂O₃ from the Materials Project. The limit depends on how stable solid AlSbO₄ really is, for which only a predicted structure was used.", "In that growth, with the Fermi level at the conduction-band bottom, the formation energies, in the order in which the acceptors would pin it, are 0.74 eV for Al on Sb (2−), 0.55 eV for Sn on Sb (−), 0.81 eV for Al on Sn (−), 0.97 eV for Sb on Sn (−), 3.05 eV for the Al vacancy (3−), 5.76 eV for the Sn vacancy (4−), 9.15 eV for the Sb vacancy (5−), 4.25 eV for the Al vacancy (2−, spin 1/2), 8.79 eV for the Sb vacancy (4−, spin 1/2), 6.73 eV for the Sn vacancy (3−, spin 1/2), 2.36 eV for Al on Sb (−, spin 1/2), 8.25 eV for O on Al (3−), 11.03 eV for O on Sn (4−), 13.85 eV for O on Sb (5−), 12.34 eV for O on Sb (4−, spin 1/2), 6.25 eV for interstitial O (2−), 9.66 eV for O on Sn (3−, spin 1/2), 11.44 eV for O on Sb (3−), 8.58 eV for O on Al (2−, spin 1/2), 9.83 eV for O on Sn (2−, spin 1), 11.49 eV for O on Sb (2−, spin 1/2), 5.93 eV for interstitial O (−, spin 1/2), 8.80 eV for O on Al (−), 11.33 eV for O on Sn (−, spin 1/2) and 12.59 eV for O on Sb (−, spin 1). Where a defect costs more at a greater charge, by these energies it never takes that charge with the Fermi level in the gap. Al on Sb (2−) has 6 O at 1.90 Å, where Sb had 6 O at 1.98 Å.", "HSE06 often falls short in a gap this wide. DD-RSH-CAM, a hybrid whose exact exchange follows the crystal's screening in r²SCAN, puts the band edges 5.0 eV apart, by our DFT code and without spin–orbit coupling. In oxides that is often 0.5 eV or more too wide. With its edges in place of HSE06's, the same defects would give a p-type limit of 3.15 eV and an n-type limit of −0.07 eV. In our tests on four oxides and nitrides, published n-type limits lay within about 0.2 eV of DD-RSH-CAM's, and three p-type ones between the two hybrids'.", "O on Al (3+), O on Sb (3+), O on Sn (4+) and Sb on O (6+) are left out, since each doesn't hold that charge here, and takes electrons from the valence band or from distant atoms. Interstitial Sb (2+), O on Al (5−), O on Al (4−), O on Sb (7−), O on Sb (6−), O on Sn (6−), O on Sn (5−), Al on O (−), Sb on O (−), Sn on O (2−), Sn on O (−), Sn on Al (−), Sn on Sb (3−) and Sn on Sb (2−) are left out, since each doesn't hold that charge here, and gives electrons to the conduction band or to distant atoms. Whether a defect holds a charge was tested only in PBEsol or r²SCAN, so a state that is left out might be held with the Fermi level between r²SCAN's band edge and HSE06's. The n-type limit lies beyond r²SCAN's own band edge, so such a state could pin the Fermi level sooner. A hole or an electron in a wide orbital that is made of a band's own states is taken to move with that band's edge from r²SCAN to HSE06. The formation energies above include that change, which is 0.35 eV for interstitial Sb (3+), 0.17 eV for interstitial Sb (4+, spin 1/2) and 0.17 eV for Sb on Al (+, spin 1/2)."]}, "run_times": {"this_property": ["Our DFT code, r²SCAN single point (18 atoms, 75 k-points): 11 s on 4 vCPUs (Intel Xeon).", "Our DFT code, HSE06 single point with band energies (18 atoms, 75 k-points, bands at 1 k-point): 76 s on 16 vCPUs (Intel Xeon).", "Our DFT code, r²SCAN single point with band energies (18 atoms, 144 k-points, bands at 4 k-points): 13 s on 4 vCPUs (Intel Xeon).", "Our DFT code, r²SCAN DFPT Γ-point phonons, permittivity and Born charges with their ground state (18 atoms, 75 k-points, further k-points of its own for the field's response): 55 s on 16 vCPUs (Intel Xeon).", "pydefect, finite-size charge corrections, 212 runs: 1 to 3 s each on 4 vCPUs, summing to 7.6 min.", "Our DFT code, r²SCAN DFPT permittivity and Born charges with their ground state (18 atoms, 75 k-points, further k-points of its own for the field's response): 17 s on 16 vCPUs (AMD EPYC).", "Our DFT code, RPA@r²SCAN dielectric matrix at one q-point with its ground state (18 atoms, 4 k-points, 800 empty bands, 150 eV screening cutoff): 14 s on 16 vCPUs (Intel Xeon).", "Our DFT code, DD-RSH-CAM single point (18 atoms, 75 k-points): 48 s on 16 vCPUs (Intel Xeon).", "Our DFT code, DD-RSH-CAM's screened stand-in single point with band energies (18 atoms, 75 k-points, bands at 1 k-point): 55 s on 16 vCPUs (Intel Xeon).", "Its runs, timed or not, include those on the perfect crystal, and any on an element, but not those behind its hull of competing phases."]}}